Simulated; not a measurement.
{"formula": "CuGeO3", "space_group": "P-1", "property": "orbital make-up of the electronic states", "method": {"name": "r²SCAN+U (U = 3 eV on Cu), with Löwdin's projections of the states", "program": "our DFT code", "known_error": "In our tests on eleven compounds of Cr to Ni, VASP's U, which acts on other orbitals than our DFT code's, gave the d states 1 to 9 points more of the valence edge, in one made the lowest empty state another band's, and moved the d states' centre up by up to 0.4 eV and the anion's p down by up to 0.6 in the five where those were compared, while another choice of orbitals often changes a share by 10 to 60% of itself."}, "notes": ["Our DFT code projects the states on free atoms' orbitals, made orthogonal by Löwdin's method, and our own script averages over energy, so counts and shares are approximate.", "A shell's centre is the mean energy of the middle 80% of its filled states, over all its element's atoms, and its marks are the means around their 10% and 90% points. Its count includes its share of the bonds, so a formally empty shell has one too.", "What a shell has below the lowest energy that is counted, as in the 2s bands of N, O and F, is left out, so its count can be short.", "Energies are from the valence-band top, and states are counted down to −12 eV, or −17 for Ge 4s. A shell may have gaps between its marks, so its centre is a mean and needn't be a level. Weight in a distant band can pull a mark far out, and the centre too.", "The U lowers the filled states of the shell that it acts on and raises the empty ones, so these figures depend on its size.", "The shares of the highest filled and the lowest empty state are means over any states that are degenerate with them. Those within 0.3 eV can differ, since a flatter band nearby can outweigh that state.", "The rest of the states lies in shells that aren't named, such as most elements' outer s, or in no orbital, as between the atoms. Most metals' empty p shells aren't projected on, so their neighbours' counts and shares take in part of that weight.", "The remaining notes are on the crystal's structure and ground state.", "In our tests on ten oxides and oxychlorides of divalent Cu, the gap in r²SCAN with a U missed measured ones by 0.4 eV on average, and was from 1.0 too narrow to 0.4 too wide.", "r²SCAN+U can choose the wrong magnetic order, or give one to a crystal that really has none."], "caution": "The crystal's structure or ground state is in some doubt; see the notes after the results.", "structure": {"cell": {"a": 5.114, "b": 6.318, "c": 7.264, "alpha": 86.56, "beta": 76.6, "gamma": 82.1}, "sites": [["Cu", "2i", 0.2452, 0.0915, 0.3994], ["Cu", "2i", 0.25, 0.7203, 0.7646], ["Ge", "2i", 0.2057, 0.61, 0.2875], ["Ge", "2i", 0.274, 0.1976, 0.8951], ["O", "2i", 0.0983, 0.1425, 0.1195], ["O", "2i", 0.0951, 0.4257, 0.7894], ["O", "2i", 0.1237, 0.8032, 0.462], ["O", "2i", 0.3735, 0.3743, 0.3609], ["O", "2i", 0.3775, 1.0044, 0.7218], ["O", "2i", 0.424, 0.7064, 0.0845]], "relaxed_in": "r²SCAN+U (U = 3 eV on Cu)", "starting_structure": "a calculated one from the Alexandria database"}, "values": {"filled_shells": {"Cu 3d": {"electrons_per_atom": 9.2, "centre_eV": -3.14, "lower_mark_eV": -5.4, "upper_mark_eV": -1.1}, "Ge 4s": {"electrons_per_atom": 0.5, "centre_eV": -7.87, "lower_mark_eV": -8.8, "upper_mark_eV": -4.6}, "Ge 4p": {"electrons_per_atom": 1.0, "centre_eV": -4.74, "lower_mark_eV": -6.6, "upper_mark_eV": -2.0}, "O 2p": {"electrons_per_atom": 5.1, "centre_eV": -3.1, "lower_mark_eV": -6.5, "upper_mark_eV": -0.7}}, "shares_within_0.3_eV_of_the_valence_band_top_percent": {"O 2p": 70, "Cu 3d": 27, "Ge 4p": 1, "the rest": 3}, "shares_within_0.3_eV_of_the_conduction_band_bottom_percent": {"Cu 3d": 68, "O 2p": 22, "Ge 4p": 2, "Ge 4s": 1, "the rest": 6}, "shares_of_the_highest_filled_state_percent": {"O 2p": 69, "Cu 3d": 28, "Ge 4p": 1, "the rest": 2}, "shares_of_the_lowest_empty_state_percent": {"Cu 3d": 68, "O 2p": 18, "Ge 4p": 3, "Ge 4s": 2, "the rest": 9}}, "ground_state": {"method": "r²SCAN+U", "program": "our DFT code", "energy_above_hull_meV_per_atom": 39, "magnetic_order": "antiferromagnetic", "kind_of_order_is_decided_in_this_method": false}, "notes_on_the_results": {"notes": ["The remaining notes are on the crystal's structure and ground state.", "Another structure of this formula, a measured one (COD 1539510) in space group Pmma, lies 20 meV per atom below the crystal.", "The magnetic order is undecided, since the lowest states are too close to rank with confidence.", "The electrons with a U may settle in several states, and this is the lowest that a search found in this cell."]}, "run_times": {"this_property": ["Our DFT code, r²SCAN+U single point with density of states (40 atoms, 48 k-points, 432-point k-mesh for the density of states, spin-polarised): 8.0 min on 16 vCPUs (AMD EPYC)."]}}